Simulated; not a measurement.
{"formula": "TiV2W2", "space_group": "P2_1/m", "property": "plasma frequency and Fermi velocity", "method": {"name": "r²SCAN", "program": "The DFT code and BoltzTraP2 26.3.1", "known_error": "In our tests on 28 metals, its plasma frequencies missed the measured ones by 13% in the median and were mostly too high, most of all in the magnets Fe and FeSn, at 1.7 and 2.6 times the measured."}, "notes": ["BoltzTraP2 interpolated the bands from 3810 irreducible k-points. The sums over the Fermi surface are at 300 K, without spin–orbit coupling. The plasma frequency is Drude's, unscreened. All electrons are taken to have one mean free path λ, which isn't calculated. Correlations that make electrons heavier are left out.", "These are the figures of the magnetic order that is given, and can change much with that order.", "The remaining notes are on the crystal's structure and ground state.", "r²SCAN can give a metal moments that are too large, or that the real one lacks, and can choose the wrong order."], "values": {"plasma_frequency_eV": 3.46, "rms_fermi_velocity_1e5_m_per_s": 2.55, "resistivity_times_mean_free_path_1e-16_ohm_m2": 11.9, "lowest_plasma_frequency_eV": 3.3, "highest_plasma_frequency_eV": 3.68, "resistivity_times_mean_free_path_along_best_axis_1e-16_ohm_m2": 10.5, "resistivity_times_mean_free_path_along_worst_axis_1e-16_ohm_m2": 14.0}, "structure": {"cell": {"a": 5.146, "b": 4.39, "c": 6.782, "beta": 102.55}, "sites": [["Ti", "2e", 0.2438, 0.25, 0.253], ["V", "2e", 0.0571, 0.25, 0.8454], ["V", "2e", 0.8363, 0.25, 0.4514], ["W", "2e", 0.4446, 0.25, 0.651], ["W", "2e", 0.6568, 0.25, 0.0449]], "relaxed_in": "r²SCAN", "starting_structure": "a calculated one from the Alexandria database"}, "ground_state": {"method": "r²SCAN", "program": "dft", "energy_above_hull_meV_per_atom": 51, "magnetic_order": "antiferromagnetic"}, "notes_on_the_results": {"notes": ["The plasma frequency is 3.68 eV at 5° from [101], 3.38 along b and 3.30 at 21° from [10−1], with a root mean square of 3.46. On their own k-mesh, these sums have 1.06 states per eV and atom at the Fermi level.", "The resistivity times λ is 10.5 × 10⁻¹⁶ Ω m² at 3° from [101], 11.6 along b and 14.0 at 19° from [10−1], with a harmonic mean of 11.9."]}, "run_times": {"this_property": ["r²SCAN single point with band energies, 23 runs (20 atoms, 288 k-points, spin-polarised): from 49 s (bands at 74 k-points) to 2.7 min (bands at 320 k-points) on 16 vCPUs (AMD EPYC), summing to 39 min.", "BoltzTraP2, band interpolation and Boltzmann transport, 4 runs (20 atoms): from 4 s (32 bands, 74 irreducible k-points) to 17 s (32 bands, 1,376 irreducible k-points) on 4 vCPUs (AMD EPYC), summing to 37 s.", "BoltzTraP2, band interpolation and Boltzmann transport (20 atoms, 32 bands, 3,810 irreducible k-points): 59 s on 32 vCPUs (AMD EPYC).", "Together these used 11 vCPU-hours."]}}